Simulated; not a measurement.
{"formula": "BiSe", "space_group": "P-3m1", "property": "band gap", "method": {"name": "HSE06, without phonons or spin–orbit coupling, but for the values that name the coupling", "program": "dft", "known_error": "In our tests HSE06 closed several narrow gaps, of up to 0.3 eV, and an optical one of 0.75 eV. A zero can also be false where the real crystal has a lower symmetry."}, "notes": ["The calculation keeps the crystal's symmetry, so it could miss a gap that needs orbitals or charges to order, or atoms to pair."], "caution": "The crystal's structure or ground state is in some doubt; see the notes after the results.", "structure": {"cell": {"a": 4.211, "c": 23.488}, "sites": [["Bi", "2c", 0, 0, 0.1227], ["Bi", "2d", "1/3", "2/3", 0.2838], ["Bi", "2d", "1/3", "2/3", 0.5375], ["Se", "2c", 0, 0, 0.3495], ["Se", "2d", "1/3", "2/3", 0.0584], ["Se", "2d", "1/3", "2/3", 0.7958]], "relaxed_in": "r²SCAN+rVV10", "starting_structure": "a calculated one from the Materials Project"}, "values": {"band_gap_eV": 0.0, "band_gap_with_spin_orbit_eV": 0.0}, "ground_state": {"method": "r²SCAN+rVV10", "program": "dft", "energy_above_hull_meV_per_atom": 5, "band_gap_eV": 0.0, "band_gap_with_spin_orbit_eV": 0.0, "magnetic_order": "none"}, "notes_on_the_results": {"notes": ["The valence and conduction bands overlap, by at least 0.11 eV.", "When HSE06 is made self-consistent with spin–orbit coupling, any gap is still under 0.05 eV.", "The remaining notes are on the crystal's structure and ground state.", "Learned potentials relaxed some other structures of this formula and put them higher, and DFT didn't calculate them, so one may still be lower.", "The ground state's bands, in r²SCAN+rVV10, touch or overlap only slightly, and that functional can close a real gap."]}, "run_times": {"this_property": ["HSE06 single point with band energies (12 atoms, 98 k-points, bands at 6 k-points): 5.8 min on 16 vCPUs (Intel Xeon).", "HSE06+SOC single point with band energies (12 atoms, 98 k-points, bands at 3 k-points): 1.8 h on 16 vCPUs (Intel Xeon).", "Together these used 31 vCPU-hours."]}}